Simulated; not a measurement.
{"series": "MoO(PhEt)* → Mo(PhEt)* + O* (PhEt is ethylbenzene, C8H10), on the clean faces of conductors", "what_changes": "the face", "about": "These values are gathered from the members' own records, and the series may have further members that aren't given here. A pair of members is compared in the methods that have both. The methods disagree on it if two put it in opposite orders, each by more than any stated margin, and it's otherwise too close to tell if one is within that margin. Signs are counted likewise. A percentage is null where the mean size is within the margin. Agreement between methods doesn't show that they're right.", "quantities": [{"quantity": "the reaction's energy, in eV", "methods_and_checks": ["Plane-wave PAW DFT. rev-vdW-DF2 made the structures and vibrations, from starts that learned potentials proposed, and r²SCAN+rVV10, optB88-vdW and RPBE are single points on those structures. optB88-vdW is close kin to rev-vdW-DF2, so their agreement shows little, and RPBE has no dispersion, so it binds large fragments too weakly. A star marks what is adsorbed. Each fragment is alone in its cell on a clean face, where a film that grows is crowded and rough. Energies are electronic, with no zero-point energy unless they say so. Against 9 binding energies of H, O and small molecules on Ru, Rh and Ir, derived from measurements, the mean absolute error was 0.33 eV (29% of the mean size) in rev-vdW-DF2, 0.49 (43%) in r²SCAN+rVV10, 0.33 (29%) in optB88-vdW and 0.29 (25%) in RPBE. In rev-vdW-DF2, all of them were too strong. RPBE's error is mostly that of NH₃ and two alkanes, which it binds too weakly or not at all. In rev-vdW-DF2, 7 differences between them of over 0.2 eV (0.61 on average) were 25% off, and 100% had the right sign. So rev-vdW-DF2 missed our pass mark (0.2 eV and 25%, with differences under 50% off and 85% right in sign). Trends between faces are barely tested. No measured case had a halogen, a precursor or a large ligand, or was on Mo or a compound. In all 26 whole reactions that were checked against tabulated enthalpies (of metal halides, carbonyls and RuO₄), all four methods put the way from the gaseous precursor to the film too far uphill, by a mean 1.6 to 1.9 eV a molecule (47% to 57% of the mean size). Their spread doesn't show this error, and how it's shared among the steps is unknown."], "members": [{"member": "Mo(110)", "note": "MoO(PhEt)* has a ring that lies on the slab, and holds its Mo by only one carbon, so it's well on the way to splitting. Mo(PhEt)* has a ring that lies on the slab, and holds its Mo by only one carbon, so it's well on the way to splitting.", "rev-vdW-DF2": -0.15, "r²SCAN+rVV10": -0.17, "optB88-vdW": -0.18, "RPBE": -0.27}, {"member": "Mo(111)", "rev-vdW-DF2": -0.01, "r²SCAN+rVV10": -0.03, "optB88-vdW": -0.1, "RPBE": -0.28}, {"member": "Mo(321)", "note": "MoO(PhEt)* has a ring that lies on the slab, and holds its Mo by only one carbon, so it's well on the way to splitting. Mo(PhEt)* has a ring that lies on the slab, and holds its Mo by only one carbon, so it's well on the way to splitting.", "rev-vdW-DF2": 0.08, "r²SCAN+rVV10": 0.07, "optB88-vdW": 0.12, "RPBE": 0.1}], "agreement": {"margin": 0.05, "all methods but RPBE": {"on_each_member's_sign": {"agree": 2, "disagree": 0, "too_close_to_tell": 1}, "on_each_pair's_order": {"agree": 3, "disagree": 0}}, "all methods": {"on_each_member's_sign": {"agree": 2, "disagree": 0, "too_close_to_tell": 1}, "on_each_pair's_order": {"agree": 2, "disagree": 0, "too_close_to_tell": 1}}, "r²SCAN+rVV10 against rev-vdW-DF2": {"on_each_member's_sign": {"agree": 2, "disagree": 0, "too_close_to_tell": 1}, "on_each_pair's_order": {"agree": 3, "disagree": 0}, "mean_difference": -0.0167, "mean_absolute_difference_as_percent_of_the_mean_size": 20.8, "mean_absolute_difference_in_changes_between_members_as_percent_of_their_mean_size": 4.3}, "optB88-vdW against rev-vdW-DF2": {"on_each_member's_sign": {"agree": 2, "disagree": 0, "too_close_to_tell": 1}, "on_each_pair's_order": {"agree": 3, "disagree": 0}, "mean_difference": -0.0267, "mean_absolute_difference_as_percent_of_the_mean_size": 66.7, "mean_absolute_difference_in_changes_between_members_as_percent_of_their_mean_size": 56.5}, "RPBE against rev-vdW-DF2": {"on_each_member's_sign": {"agree": 2, "disagree": 0, "too_close_to_tell": 1}, "on_each_pair's_order": {"agree": 2, "disagree": 0, "too_close_to_tell": 1}, "mean_difference": -0.123, "mean_absolute_difference_as_percent_of_the_mean_size": 170.8, "mean_absolute_difference_in_changes_between_members_as_percent_of_their_mean_size": 126.1}}}, {"quantity": "the barrier, as the rise from the reactants to the highest of them, the top and the products, in eV", "methods_and_checks": ["Plane-wave PAW DFT. rev-vdW-DF2 made the structures and vibrations, from starts that learned potentials proposed, and r²SCAN+rVV10, optB88-vdW and RPBE are single points on those structures. optB88-vdW is close kin to rev-vdW-DF2, so their agreement shows little, and RPBE has no dispersion, so it binds large fragments too weakly. A star marks what is adsorbed. Each fragment is alone in its cell on a clean face, where a film that grows is crowded and rough. Energies are electronic, with no zero-point energy unless they say so. Against 15 barriers of small molecules on Ru, Rh, Ir and NiAl, derived from measurements (three are those of functionals that match molecular beams, one of them RPBE), the mean absolute error was 0.41 eV (46% of the mean size) in rev-vdW-DF2, 0.50 (55%) in r²SCAN+rVV10, 0.35 (39%) in optB88-vdW and 0.16 (18%) in RPBE. On average rev-vdW-DF2 put the 7 from the gas 0.56 eV (77%) too low, the 5 splittings on the surface 0.29 eV (31%) too low and the 3 recombinations 0.28 eV (22%) too high. In rev-vdW-DF2, 29 differences between them of over 0.2 eV (0.87 on average) were 58% off, and 86% had the right sign. So rev-vdW-DF2 missed our pass mark (0.2 eV and 25%, with differences under 50% off and 85% right in sign). RPBE met it. Trends between faces are barely tested. No measured case had a halogen, a precursor or a large ligand, or was on Mo or a silicide. In all 26 whole reactions that were checked against tabulated enthalpies (of metal halides, carbonyls and RuO₄), all four methods put the way from the gaseous precursor to the film too far uphill, by a mean 1.6 to 1.9 eV a molecule (47% to 57% of the mean size). Their spread doesn't show this error, and how it's shared among the steps is unknown."], "members": [{"member": "Mo(110)", "note": "MoO(PhEt)* has a ring that lies on the slab, and holds its Mo by only one carbon, so it's well on the way to splitting. Mo(PhEt)* has a ring that lies on the slab, and holds its Mo by only one carbon, so it's well on the way to splitting. On a rigid slab the saddle has no imaginary mode, so its lowest one is left out of the rates.", "rev-vdW-DF2": 0.79, "r²SCAN+rVV10": 0.83, "optB88-vdW": 0.75, "RPBE": 0.6}, {"member": "Mo(111)", "rev-vdW-DF2": 0.81, "r²SCAN+rVV10": 0.88, "optB88-vdW": 0.76, "RPBE": 0.57}, {"member": "Mo(321)", "note": "MoO(PhEt)* has a ring that lies on the slab, and holds its Mo by only one carbon, so it's well on the way to splitting. Mo(PhEt)* has a ring that lies on the slab, and holds its Mo by only one carbon, so it's well on the way to splitting.", "r²SCAN+rVV10": 1.02, "RPBE": 0.9}]}]}